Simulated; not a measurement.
{"material": "amorphous In₈₆Zn₁₄ oxide", "family": "amorphous oxide semiconductors", "design": {"base": "In", "second": "Zn", "second_percent": 14, "third": null, "third_percent": 0, "fourth": null, "fourth_percent": 0}, "nominal_atomic_percent": {"In": 35.39, "O": 58.85, "Zn": 5.76}, "method": "One cell of this glass, which learned potentials quenched from the melt and DFT then relaxed. One cell's values scatter about the glass's. Springs kept the hot anions from pairing. So fast a quench leaves more disorder than a real glass has, and the composition may really crystallise or unmix. VASP then calculated the cells in r²SCAN+rVV10 at one k-point, without spin. A cell counts as relaxed if no force is over 0.15 eV/Å. A learned potential proposes how the ions follow a strain or a field, and directions in which it slides are pinned. That can leave one cell's modulus a fifth too high. The moduli are Voigt's averages, an upper bound. Neighbours are counted within 1.32 times the cation's usual distance to its three nearest anions, and their means are over the cations. The mean bond length averages each kind of bond's median. The formation energy is from the elements' crystals and molecules, whose runs had their own cutoff and k-meshes, with no correction. The electrons' responses are plain r²SCAN's. ε∞ is from our DFT code, by perturbation theory on a 3×3×3 mesh, with the cells as VASP had relaxed them. The ions' part of κ is VASP's, with Born charges from a finite field at one k-point. The spectrum is VASP's, of independent electrons on a 3×3×3 mesh, with the empty bands raised by HSE06's shift. Tauc's line is fitted where α is 30,000 to 200,000 per cm, and no gap is given where it ends well below the cells' lowest transitions. The index is at 633 nm, from our DFT code's ε∞, with that spectrum's dispersion.", "check_against_measurements": {"summary": "Against measurements on dense films and bulk glasses of oxides and oxynitrides, this method's mean error, and its root-mean-square error in a change, were: density 1% low and 5% (45 cases); Young's modulus 18% low and 21% (29 cases); index 1% high and 3% (34 cases); dielectric constant κ 3% low and 37% (76 cases); Tauc gap 13% low and 23% (31 cases, and 1 with no value). Over amorphous materials of all sorts, they were 1% high and 2% for 50 bond lengths, and 1% high and 13% for 53 coordination numbers. No formation energy or thermal conductivity was compared. Those cases had ε∞ from VASP's finite field at one k-point, so the index and κ with our DFT code's ε∞ haven't been compared with measurements.", "properties": {"density": {"bar": "met", "least_change_taken_as_resolved": "12%"}, "Young's modulus": {"bar": "missed, with an error in a change of 21% (23% among films), against a bar of 11% and 64% for predicting no change", "least_change_taken_as_resolved": "26%"}, "refractive index": {"bar": "missed, with an error in a change of 4.1% among films, against a bar of 3.5% and 19% for predicting no change", "least_change_taken_as_resolved": "7%"}, "dielectric constant κ": {"bar": "missed, with an error in a change of 37% (45% among films), against a bar of 15% and 90% for predicting no change", "least_change_taken_as_resolved": "57%"}, "mean bond length": {"bar": "missed, with an error in a change of 2.7% among films, against a bar of 2% and 22% for predicting no change", "least_change_taken_as_resolved": "4%"}, "mean coordination number": {"bar": "missed, with an error in a change of 13% (15% among films), against a bar of 10% and 69% for predicting no change", "least_change_taken_as_resolved": "17%"}}}, "atoms_in_the_cell": {"In": 36, "O": 60, "Zn": 6}, "density_g_per_cm3": 6.858, "youngs_modulus_gpa": 95.098, "mean_coordination": 5.405, "mean_bond_length_angstrom": 2.14, "formation_energy_ev_per_atom": -1.732, "static_dielectric_constant": 17.445, "refractive_index": 2.266, "bulk_modulus_gpa": 114.635, "shear_modulus_gpa": 34.918, "electronic_dielectric_constant": 4.697, "hse06_gap_between_levels_at_gamma_ev": 1.985, "failures": [], "structure_from_the_learned_potential": {"cubic_cell_side_angstrom": 11.026, "positions_angstrom": {"In": [[7.123, 9.314, 9.941], [5.844, 0.101, 1.571], [10.992, 6.158, 8.16], [10.084, 2.954, 7.561], [2.083, 1.136, 8.442], [4.165, 4.26, 6.088], [9.466, 0.92, 4.83], [1.198, 5.277, 5.372], [8.534, 6.22, 9.661], [8.837, 1.904, 2.073], [3.934, 0.052, 4.573], [0.79, 6.905, 0.826], [3.069, 2.109, 2.096], [2.805, 6.996, 8.085], [7.045, 9.65, 4.553], [6.84, 1.274, 6.842], [0.26, 9.242, 9.666], [9.304, 9.481, 7.294], [10.943, 3.539, 10.507], [8.128, 1.055, 9.9], [3.16, 9.742, 10.878], [6.249, 3.973, 0.756], [9.729, 7.532, 4.037], [4.026, 7.759, 4.819], [9.29, 4.19, 4.591], [7.513, 6.938, 6.56], [1.522, 2.046, 4.992], [3.137, 4.44, 10.446], [6.424, 3.705, 8.695], [4.928, 9.826, 7.707], [6.092, 7.802, 1.555], [8.798, 5.656, 1.602], [1.13, 9.873, 2.856], [1.532, 9.393, 6.068], [3.561, 5.241, 2.778], [6.33, 2.823, 3.849]], "O": [[3.46, 8.609, 6.785], [2.045, 0.717, 3.398], [10.658, 7.279, 10.095], [6.561, 0.003, 8.692], [0.007, 9.22, 4.505], [6.048, 7.732, 5.237], [3.059, 5.927, 4.768], [9.149, 10.08, 9.345], [1.784, 5.404, 9.102], [4.456, 1.912, 3.856], [6.703, 5.804, 1.954], [6.65, 2.076, 1.91], [0.287, 9.747, 7.628], [1.27, 2.563, 0.904], [10.85, 1.568, 6.154], [2.131, 3.634, 3.433], [8.175, 2.349, 8.195], [1.347, 10.917, 10.223], [7.897, 2.512, 5.22], [4.394, 5.877, 7.378], [5.558, 10.784, 5.949], [2.205, 3.589, 6.24], [8.169, 5.967, 4.767], [3.956, 0.638, 0.803], [10.838, 5.611, 3.861], [7.709, 8.521, 2.815], [2.44, 5.684, 1.023], [7.63, 10.732, 0.525], [6.311, 2.328, 10.269], [0.356, 2.201, 8.947], [2.747, 9.314, 4.303], [5.312, 4.563, 4.312], [3.275, 2.631, 9.412], [6.177, 8.222, 8.317], [10.538, 10.719, 1.767], [5.482, 2.881, 7.033], [4.24, 3.746, 1.358], [7.535, 7.546, 10.919], [1.789, 8.781, 1.239], [5.183, 5.009, 10.044], [10.727, 4.922, 1.025], [9.592, 1.938, 0.141], [8.31, 3.881, 2.746], [2.293, 8.319, 9.578], [2.431, 0.469, 6.312], [5.392, 10.107, 3.292], [9.929, 4.633, 9.036], [8.276, 0.218, 3.321], [10.441, 2.481, 3.561], [4.612, 7.094, 2.878], [8.272, 10.921, 6.202], [10.006, 7.43, 1.939], [10.398, 4.609, 6.368], [7.193, 5.529, 8.091], [8.04, 4.598, 10.911], [5.256, 9.253, 0.272], [9.152, 7.363, 7.914], [1.142, 7.012, 6.683], [3.776, 10.9, 9.046], [8.605, 8.497, 5.556]], "Zn": [[0.517, 3.838, 2.417], [8.889, 9.736, 1.866], [5.559, 6.478, 8.85], [6.403, 6.15, 3.886], [0.328, 0.871, 0.487], [4.618, 1.397, 10.018]]}}, "structure_relaxed_by_dft": {"cubic_cell_side_angstrom": 10.993, "positions_angstrom": {"In": [[7.091, 9.273, 9.922], [5.82, 0.094, 1.585], [10.974, 6.14, 8.117], [10.062, 2.909, 7.503], [2.08, 1.152, 8.423], [4.152, 4.25, 6.086], [9.725, 0.53, 4.737], [1.175, 5.282, 5.323], [8.518, 6.192, 9.628], [8.819, 1.836, 2.126], [3.908, 0.035, 4.556], [0.798, 6.886, 0.824], [3.049, 2.109, 2.075], [2.807, 7.009, 8.029], [7.015, 9.626, 4.538], [6.896, 1.294, 6.757], [0.26, 9.217, 9.67], [9.254, 9.442, 7.322], [10.837, 3.539, 10.477], [8.115, 1.043, 9.874], [3.161, 9.73, 10.83], [6.254, 3.938, 0.767], [9.595, 7.49, 4.013], [4.004, 7.753, 4.796], [9.239, 4.101, 4.592], [7.464, 6.903, 6.552], [1.541, 2.075, 4.977], [3.118, 4.427, 10.416], [6.401, 3.674, 8.669], [4.946, 9.829, 7.669], [6.058, 7.753, 1.545], [8.774, 5.65, 1.612], [1.114, 9.883, 2.826], [1.522, 9.437, 6.08], [3.553, 5.217, 2.772], [6.289, 2.811, 3.856]], "O": [[3.459, 8.635, 6.749], [2.042, 0.727, 3.376], [10.625, 7.247, 10.069], [6.588, 10.981, 8.631], [10.882, 9.591, 4.545], [6.022, 7.724, 5.232], [3.027, 5.934, 4.745], [9.133, 10.039, 9.372], [1.801, 5.41, 9.048], [4.421, 1.896, 3.842], [6.675, 5.758, 1.953], [6.639, 2.05, 1.929], [0.276, 9.739, 7.639], [1.269, 2.589, 0.872], [10.852, 1.542, 6.118], [2.099, 3.644, 3.43], [8.16, 2.348, 8.178], [1.356, 10.895, 10.2], [7.844, 2.524, 5.199], [4.403, 5.895, 7.333], [5.582, 10.765, 5.895], [2.189, 3.61, 6.243], [8.117, 5.903, 4.776], [3.936, 0.624, 0.805], [10.749, 5.638, 3.839], [7.669, 8.431, 2.829], [2.46, 5.694, 1.011], [7.602, 10.675, 0.542], [6.309, 2.301, 10.257], [0.347, 2.192, 8.931], [2.652, 9.255, 4.277], [5.254, 4.55, 4.287], [3.279, 2.637, 9.377], [6.172, 8.191, 8.284], [10.464, 10.746, 1.788], [5.46, 2.854, 7.008], [4.233, 3.723, 1.354], [7.523, 7.509, 10.905], [1.747, 8.786, 1.211], [5.174, 4.984, 10.031], [10.7, 4.941, 1.029], [9.542, 1.935, 0.167], [8.324, 3.858, 2.714], [2.296, 8.301, 9.546], [2.469, 0.489, 6.29], [5.327, 10.027, 3.273], [9.895, 4.617, 8.972], [8.225, 0.149, 3.349], [10.426, 2.406, 3.562], [4.586, 7.074, 2.863], [8.331, 10.899, 6.187], [9.99, 7.499, 1.94], [10.388, 4.578, 6.323], [7.168, 5.495, 8.075], [8.051, 4.575, 10.881], [5.236, 9.205, 0.255], [9.122, 7.337, 7.886], [1.125, 7.045, 6.625], [3.779, 10.879, 9.012], [8.593, 8.46, 5.541]], "Zn": [[0.474, 3.784, 2.403], [8.861, 9.645, 1.83], [5.541, 6.457, 8.848], [6.366, 6.126, 3.886], [0.317, 0.888, 0.467], [4.617, 1.397, 9.991]]}}, "run_times": ["melt and quench on the learned potential PET-MAD-S 1.6 (102 atoms): 2,535 s on 16 vCPUs (Intel Xeon).", "r²SCAN response to a field in our DFT code, 4 runs (102 atoms): 33 to 35 s each on one H100."]}